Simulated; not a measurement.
{"series": "Ions by the loss of SiMe3 from MMe(SiMe3), in the gas", "what_changes": "the central atom, M", "about": "These values are gathered from the members' own records, and the series may have further members that aren't given here. A pair of members is compared in the methods that have both. The methods disagree on it if two put it in opposite orders, each by more than any stated margin, and it's otherwise too close to tell if one is within that margin. Signs are counted likewise. A percentage is null where the mean size is within the margin. Agreement between methods doesn't show that they're right.", "quantities": [{"quantity": "the threshold at 0 K of dissociative attachment, with the electron on what is lost, in eV", "methods_and_checks": ["A threshold is the least energy that an electron has to bring for the parts at rest, with no barrier or resonance calculated, and a negative one means that the step gives out energy. Single points in PySCF, in a triple-zeta basis with diffuse functions (quadruple zeta for CCSD(T)), on ωB97X-D3(BJ) structures, with a shared spin–orbit shift and, unless the value is vertical, zero-point energy. A member may never have been made. Each ion has the lowest form that any start reached. Other isomers weren't searched for, and may lie lower. Thresholds of attachment aren't checked against measurements."], "members": [{"member": "e⁻ + ZnMe(SiMe3) → ZnMe + SiMe3⁻", "ωB97M-V": 2.04, "PBE0-D3(BJ)": 2.07, "r²SCAN-D4": 2.04, "B2GP-PLYP-D3(BJ)": 2.09, "CCSD(T)": 2.1}, {"member": "e⁻ + AlMe(SiMe3) → AlMe + SiMe3⁻", "ωB97M-V": 0.37, "PBE0-D3(BJ)": 0.82, "r²SCAN-D4": 0.87, "B2GP-PLYP-D3(BJ)": 0.66, "CCSD(T)": 0.47}, {"member": "e⁻ + GaMe(SiMe3) → GaMe + SiMe3⁻", "ωB97M-V": 0.3, "PBE0-D3(BJ)": 0.57, "r²SCAN-D4": 0.62, "B2GP-PLYP-D3(BJ)": 0.5, "CCSD(T)": 0.3}, {"member": "e⁻ + InMe(SiMe3) → InMe + SiMe3⁻", "ωB97M-V": 0.21, "PBE0-D3(BJ)": 0.4, "r²SCAN-D4": 0.41, "B2GP-PLYP-D3(BJ)": 0.31, "CCSD(T)": 0.12}], "agreement": {"margin": 0.05, "all methods": {"on_each_member's_sign": {"agree": 4, "disagree": 0}, "on_each_pair's_order": {"agree": 6, "disagree": 0}}, "PBE0-D3(BJ) against ωB97M-V": {"on_each_member's_sign": {"agree": 4, "disagree": 0}, "on_each_pair's_order": {"agree": 6, "disagree": 0}, "mean_difference": 0.235, "mean_absolute_difference_as_percent_of_the_mean_size": 32.2, "mean_absolute_difference_in_changes_between_members_as_percent_of_their_mean_size": 24.1}, "r²SCAN-D4 against ωB97M-V": {"on_each_member's_sign": {"agree": 4, "disagree": 0}, "on_each_pair's_order": {"agree": 6, "disagree": 0}, "mean_difference": 0.255, "mean_absolute_difference_as_percent_of_the_mean_size": 34.9, "mean_absolute_difference_in_changes_between_members_as_percent_of_their_mean_size": 29.1}, "B2GP-PLYP-D3(BJ) against ωB97M-V": {"on_each_member's_sign": {"agree": 4, "disagree": 0}, "on_each_pair's_order": {"agree": 6, "disagree": 0}, "mean_difference": 0.16, "mean_absolute_difference_as_percent_of_the_mean_size": 21.9, "mean_absolute_difference_in_changes_between_members_as_percent_of_their_mean_size": 14.7}, "CCSD(T) against ωB97M-V": {"on_each_member's_sign": {"agree": 4, "disagree": 0}, "on_each_pair's_order": {"agree": 6, "disagree": 0}, "mean_difference": 0.0175, "mean_absolute_difference_as_percent_of_the_mean_size": 8.6, "mean_absolute_difference_in_changes_between_members_as_percent_of_their_mean_size": 11.3}}}, {"quantity": "the threshold at 0 K of dissociative ionisation, in eV", "methods_and_checks": ["A threshold is the least energy that an electron has to bring for the parts at rest, with no barrier or resonance calculated, and a negative one means that the step gives out energy. Single points in PySCF, in a triple-zeta basis with diffuse functions (quadruple zeta for CCSD(T)), on ωB97X-D3(BJ) structures, with a shared spin–orbit shift and, unless the value is vertical, zero-point energy. A member may never have been made. Each ion has the lowest form that any start reached. Other isomers weren't searched for, and may lie lower. The check that follows covers only the members that are marked as within it. On 16 measured thresholds of dissociative ionisation (of halomethanes, three hydrides and three carbonyls), ωB97M-V is off by a mean of 0.25 eV (2.1%), which passes the limit of 3% that was set beforehand, as do its trends."], "members": [{"member": "e⁻ + ZnMe(SiMe3) → ZnMe⁺ + SiMe3 + 2 e⁻", "ωB97M-V": 10.22, "PBE0-D3(BJ)": 10.09, "r²SCAN-D4": 10.17, "B2GP-PLYP-D3(BJ)": 10.1, "CCSD(T)": 10.25}, {"member": "e⁻ + AlMe(SiMe3) → AlMe⁺ + SiMe3 + 2 e⁻", "ωB97M-V": 9.03, "PBE0-D3(BJ)": 9.18, "r²SCAN-D4": 9.11, "B2GP-PLYP-D3(BJ)": 9.1, "CCSD(T)": 9.23}, {"member": "e⁻ + GaMe(SiMe3) → GaMe⁺ + SiMe3 + 2 e⁻", "ωB97M-V": 9.04, "PBE0-D3(BJ)": 9.01, "r²SCAN-D4": 9.02, "B2GP-PLYP-D3(BJ)": 9.03, "CCSD(T)": 9.1}, {"member": "e⁻ + InMe(SiMe3) → InMe⁺ + SiMe3 + 2 e⁻", "ωB97M-V": 8.54, "PBE0-D3(BJ)": 8.4, "r²SCAN-D4": 8.35, "B2GP-PLYP-D3(BJ)": 8.4, "CCSD(T)": 8.46}], "agreement": {"margin": 0.05, "all methods": {"on_each_member's_sign": {"agree": 4, "disagree": 0}, "on_each_pair's_order": {"agree": 5, "disagree": 0, "too_close_to_tell": 1}}, "PBE0-D3(BJ) against ωB97M-V": {"on_each_member's_sign": {"agree": 4, "disagree": 0}, "on_each_pair's_order": {"agree": 5, "disagree": 0, "too_close_to_tell": 1}, "mean_difference": -0.0375, "mean_absolute_difference_as_percent_of_the_mean_size": 1.2, "mean_absolute_difference_in_changes_between_members_as_percent_of_their_mean_size": 19.2}, "r²SCAN-D4 against ωB97M-V": {"on_each_member's_sign": {"agree": 4, "disagree": 0}, "on_each_pair's_order": {"agree": 5, "disagree": 0, "too_close_to_tell": 1}, "mean_difference": -0.045, "mean_absolute_difference_as_percent_of_the_mean_size": 0.9, "mean_absolute_difference_in_changes_between_members_as_percent_of_their_mean_size": 16.6}, "B2GP-PLYP-D3(BJ) against ωB97M-V": {"on_each_member's_sign": {"agree": 4, "disagree": 0}, "on_each_pair's_order": {"agree": 5, "disagree": 0, "too_close_to_tell": 1}, "mean_difference": -0.05, "mean_absolute_difference_as_percent_of_the_mean_size": 0.9, "mean_absolute_difference_in_changes_between_members_as_percent_of_their_mean_size": 14.7}, "CCSD(T) against ωB97M-V": {"on_each_member's_sign": {"agree": 4, "disagree": 0}, "on_each_pair's_order": {"agree": 5, "disagree": 0, "too_close_to_tell": 1}, "mean_difference": 0.0525, "mean_absolute_difference_as_percent_of_the_mean_size": 1.0, "mean_absolute_difference_in_changes_between_members_as_percent_of_their_mean_size": 17.2}}}, {"quantity": "the threshold at 0 K of dissociative attachment, with the electron on what remains, in eV", "methods_and_checks": ["A threshold is the least energy that an electron has to bring for the parts at rest, with no barrier or resonance calculated, and a negative one means that the step gives out energy. Single points in PySCF, in a triple-zeta basis with diffuse functions (quadruple zeta for CCSD(T)), on ωB97X-D3(BJ) structures, with a shared spin–orbit shift and, unless the value is vertical, zero-point energy. A member may never have been made. Each ion has the lowest form that any start reached. Other isomers weren't searched for, and may lie lower. Thresholds of attachment aren't checked against measurements."], "members": [{"member": "e⁻ + ZnMe(SiMe3) → ZnMe⁻ + SiMe3", "ωB97M-V": 2.16, "PBE0-D3(BJ)": 2.03, "r²SCAN-D4": 1.99, "B2GP-PLYP-D3(BJ)": 2.1, "CCSD(T)": 2.16}, {"member": "e⁻ + InMe(SiMe3) → InMe⁻ + SiMe3", "ωB97M-V": 1.03, "PBE0-D3(BJ)": 0.89, "r²SCAN-D4": 0.79, "B2GP-PLYP-D3(BJ)": 0.97, "CCSD(T)": 0.89}], "agreement": {"margin": 0.05, "all methods": {"on_each_member's_sign": {"agree": 2, "disagree": 0}, "on_each_pair's_order": {"agree": 1, "disagree": 0}}, "PBE0-D3(BJ) against ωB97M-V": {"on_each_member's_sign": {"agree": 2, "disagree": 0}, "on_each_pair's_order": {"agree": 1, "disagree": 0}, "mean_difference": -0.135, "mean_absolute_difference_as_percent_of_the_mean_size": 8.5, "mean_absolute_difference_in_changes_between_members_as_percent_of_their_mean_size": 0.9}, "r²SCAN-D4 against ωB97M-V": {"on_each_member's_sign": {"agree": 2, "disagree": 0}, "on_each_pair's_order": {"agree": 1, "disagree": 0}, "mean_difference": -0.205, "mean_absolute_difference_as_percent_of_the_mean_size": 12.9, "mean_absolute_difference_in_changes_between_members_as_percent_of_their_mean_size": 6.2}, "B2GP-PLYP-D3(BJ) against ωB97M-V": {"on_each_member's_sign": {"agree": 2, "disagree": 0}, "on_each_pair's_order": {"agree": 1, "disagree": 0}, "mean_difference": -0.06, "mean_absolute_difference_as_percent_of_the_mean_size": 3.8, "mean_absolute_difference_in_changes_between_members_as_percent_of_their_mean_size": 0.0}, "CCSD(T) against ωB97M-V": {"on_each_member's_sign": {"agree": 2, "disagree": 0}, "on_each_pair's_order": {"agree": 1, "disagree": 0}, "mean_difference": -0.07, "mean_absolute_difference_as_percent_of_the_mean_size": 4.4, "mean_absolute_difference_in_changes_between_members_as_percent_of_their_mean_size": 12.4}}}]}